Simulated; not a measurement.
{"formula": "Ba2MgSi2O7", "space_group": "P-42_1m", "property": "surface energy and band edges", "of": {"face": "(0 0 1)", "termination": "2 Ba, with 2 O at 1.29 Å beneath it as cut"}, "method": {"name": "r²SCAN on a slab, with HSE06 for the band edges that are marked so", "program": "dft", "known_error": "In our tests on ten faces, ionisation energies were on average 0.4 eV off in HSE06 and 0.8 in r²SCAN, and up to 1.1 and 1.7 too low (MgO), and seven faces' affinities 0.3 and 0.4 eV off on average, and up to 0.9 and 1.2; the surface energy is untested."}, "notes": ["The band edges are the crystal's own, and leave out the face's states in the gap.", "The cut parts a slightly buckled plane of atoms, and a face that ends in the whole plane can have very different values.", "The cut breaks 23.7 Ba–O (2.66 to 2.93 Å) bonds per nm², for the two new faces together.", "The slab is bare and stoichiometric. A learned potential (PET-OMat) chose its cut and starting positions, from which r²SCAN relaxed it, with its middle held. A reconstruction may have been missed.", "The remaining notes are on the crystal's structure and ground state.", "The gap in r²SCAN is typically 20 to 30% too narrow, by our tests."], "values": {"surface_energy_J_per_m2": 0.98, "ionisation_energy_eV": 3.32, "electron_affinity_eV": -1.89, "ionisation_energy_hse06_eV": 4.04, "electron_affinity_hse06_eV": -2.23, "filled_surface_states_above_valence_top_eV": 0.13, "tensile_surface_stress_averaged_over_directions_N_per_m": -0.4, "outer_atoms_move_out_from_slab_middle_A": {"Ba": -0.38}}, "structure": {"cell": {"a": 8.214, "c": 5.424}, "sites": [["Ba", "4e", 0.1648, 0.6648, 0.4899], ["Mg", "2a", 0, 0, 0], ["Si", "4e", 0.3629, 0.8629, 0.0448], ["O", "2c", 0, 0.5, 0.8616], ["O", "4e", 0.3593, 0.8593, 0.7487], ["O", "8f", 0.0778, 0.1944, 0.8226]], "relaxed_in": "r²SCAN", "starting_structure": "a calculated one from the Materials Project", "slab": {"atoms": 72, "thickness_A": 16.3, "surface_cell": {"a": 8.21, "b": 8.21, "gamma": 90.0}}}, "ground_state": {"method": "r²SCAN", "program": "dft", "energy_above_hull_meV_per_atom": 0, "magnetic_order": "none"}, "notes_on_the_results": {"notes": ["The slab's lowest empty level lies 2.1 eV below the crystal's conduction band. It isn't counted as a state of the face, since it is bound by under 0.7 eV, if at all, and so probably spreads into the vacuum."]}, "run_times": {"this_property": ["The learned potential PET-OMat, first guess at the structure, which DFT may not use (24 atoms): 14 s on 4 vCPUs (AMD EPYC).", "The learned potential PET-OMat, screening and relaxations of candidate slabs, 3 runs (at most 128 atoms): from 2.6 min (1 face) to 13 min (12 faces) on 16 vCPUs, summing to 19 min.", "r²SCAN relaxation in a fixed cell, 7 runs (cell with vacuum): from 19 s (72 atoms, 4 k-points, 3 steps) to 1.8 min (96 atoms, 4 k-points, 13 steps) on 16 vCPUs (AMD EPYC), summing to 6.4 min.", "r²SCAN single point, 7 runs (cell with vacuum): from 14 s (48 atoms, 6 k-points) to 77 s (120 atoms, 9 k-points) on 16 vCPUs (AMD EPYC), summing to 4.5 min.", "r²SCAN single point, 6 runs: from 17 s (24 atoms, 45 k-points) to 44 s (48 atoms, 4 k-points, cell with vacuum) on 4 vCPUs (AMD EPYC), summing to 2.8 min.", "r²SCAN single point with band energies, 3 runs (cell with vacuum): from 42 s (72 atoms, 9 k-points, bands at 10 k-points) to 3.3 min (120 atoms, 9 k-points, bands at 14 k-points) on 16 vCPUs (AMD EPYC), summing to 6.2 min.", "r²SCAN single point with band energies, 2 runs (24 atoms, bands at 1 k-point): 10 s (16 k-points) and 17 s (36 k-points) on 4 vCPUs (AMD EPYC).", "HSE06 single point with band energies (24 atoms, 16 k-points, bands at 1 k-point): 37 s on 16 vCPUs (AMD EPYC).", "HSE06 single point, 2 runs (48 atoms, cell with vacuum): 9.2 min (4 k-points) and 9.8 min (6 k-points) on 16 vCPUs (AMD EPYC).", "Together these used 15 vCPU-hours.", "These runs were for 4 cuts of its faces together."]}}